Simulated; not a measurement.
{"formula": "Li2PbTeO6", "space_group": "Pnn2", "property": "electric field gradients and quadrupole couplings", "method": {"name": "r²SCAN", "program": "dft", "known_error": "In our tests on 74 crystals, 83 quadrupole couplings of various elements lay typically 10% from the measured ones, and within 25% four times in five, though small ones can be far off."}, "notes": ["The gradients are for atoms at rest. Vzz is the tensor's principal value of largest size. A coupling is the size of eQVzz/h, for the isotope's tabulated quadrupole moment Q (Stone, IAEA, INDC(NDS)-0833, 2021). A site's number counts its element's sites in the structure's order.", "Spin–orbit coupling is left out, which can move the gradients at and beside Pb and Te. In our tests it moved some heavy elements' by next to nothing, and Bi's in Bi₂Se₃ by over half.", "We haven't compared a gradient at Pb with measurement, so the known error doesn't cover it.", "The remaining notes are on the crystal's structure and ground state.", "The gap in r²SCAN is typically 20 to 30% too narrow, by our tests."], "caution": "Some of these results are doubtful; see the notes after them.", "values": {"sites": {"Li1": {"Vzz_1e21_V_per_m2": -0.052, "asymmetry": 0.66, "Vzz_axis": "at 34° to its shortest bond (to O)", "isotope": "7Li", "quadrupole_coupling_size_MHz": 0.05, "highest_NQR_line_MHz": 0.027}, "Li2": {"Vzz_1e21_V_per_m2": -0.17, "asymmetry": 0.46, "Vzz_axis": "at 26° to its shortest bond (to O)", "isotope": "7Li", "quadrupole_coupling_size_MHz": 0.164, "highest_NQR_line_MHz": 0.085}, "Pb": {"Vzz_1e21_V_per_m2": -13.9, "asymmetry": 0.01}, "Te": {"Vzz_1e21_V_per_m2": -4.87, "asymmetry": 0.18}, "O1": {"Vzz_1e21_V_per_m2": -10.9, "asymmetry": 0.85, "isotope": "17O", "quadrupole_coupling_size_MHz": 6.75, "highest_NQR_line_MHz": 1.83}, "O2": {"Vzz_1e21_V_per_m2": 10.8, "asymmetry": 0.84, "isotope": "17O", "quadrupole_coupling_size_MHz": 6.7, "highest_NQR_line_MHz": 1.82}, "O3": {"Vzz_1e21_V_per_m2": 11.8, "asymmetry": 0.8, "isotope": "17O", "quadrupole_coupling_size_MHz": 7.33, "highest_NQR_line_MHz": 2.0}}}, "structure": {"cell": {"a": 4.988, "b": 5.292, "c": 8.76}, "sites": [["Li", "2a", 0, 0, 0], ["Li", "2b", 0, 0.5, 0.3741], ["Pb", "2a", 0, 0, 0.5888], ["Te", "2b", 0, 0.5, 0.7837], ["O", "4c", 0.2103, 0.3479, 0.6193], ["O", "4c", 0.2127, 0.8016, 0.7805], ["O", "4c", 0.2223, 0.3289, 0.9325]], "relaxed_in": "r²SCAN", "starting_structure": "a calculated one from the Open Quantum Materials Database"}, "ground_state": {"method": "r²SCAN", "program": "dft", "energy_above_hull_meV_per_atom": 0, "magnetic_order": "none"}, "notes_on_the_results": {"notes": ["Where the asymmetry is near 1, Vzz's sign and axis say little."]}, "run_times": {"this_property": ["r²SCAN single point with electric field gradients (20 atoms, 150 k-points): 33 s on 4 vCPUs (Intel Xeon)."]}}